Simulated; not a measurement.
{"series": "A free film of monoclinic (P2₁/c) ZrO2 with (111) faces, 3 layers of cations thick, at its crystal's own lattice, with both faces ended alike", "what_changes": "the ending", "about": "These values are gathered from the members' own records, and the series may have further members that aren't given here. A pair of members is compared in the methods that have both. The methods disagree on it if two put it in opposite orders, each by more than any stated margin, and it's otherwise too close to tell if one is within that margin. Signs are counted likewise. A percentage is null where the mean size is within the margin. Agreement between methods doesn't show that they're right.", "quantities": [{"quantity": "the film's gap, in eV", "methods_and_checks": [{"for": ["bare"], "about": "Single points, in VASP unless another code is named, on r²SCAN+rVV10 structures that the learned potential PET-MAD searched, at 0 K with static nuclei. One-shot HSE06 is HSE06's energy and levels on r²SCAN+rVV10's orbitals, without self-consistency. The crystals' ionisation energies in HSE06, one-shot or self-consistent, against 9 from photoemission on oxides and GaN: 7% off on average (our mark is 10%), and 3 are too large in size; the changes between them are 71% off (mark 50%), and 24 of 27 go the right way. This missed our marks. A search with twice the effort, from another seed, found a lower form, by over 0.02 J/m², in 0 of 40 bare films that keep their phase. The largest gain was 0.00 J/m², or 0% of their mean surface energy. The records give the forms so found, but a film with no such start may have missed as much. One-shot gaps are wider than self-consistent ones by 10% in TiO2, 32% in CeO2, and within 5% of them in our other compounds that had both."}, {"for": ["4 × (H2O taken up) on each face"], "about": "Single points, in VASP unless another code is named, on r²SCAN+rVV10 structures that the learned potential PET-MAD searched, at 0 K with static nuclei. One-shot HSE06 is HSE06's energy and levels on r²SCAN+rVV10's orbitals, without self-consistency. The crystals' ionisation energies in HSE06, one-shot or self-consistent, against 9 from photoemission on oxides and GaN: 7% off on average (our mark is 10%), and 3 are too large in size; the changes between them are 71% off (mark 50%), and 24 of 27 go the right way. This missed our marks. A search with twice the effort, from another seed, found a lower form, by over 0.02 J/m², in 3 of 34 films with an ending or moved ions that keep their phase. The largest gain was 0.09 J/m², or 8% of their mean surface energy. The records give the forms so found, but a film with no such start may have missed as much. With hydrogen on the faces, the levels depend on which of several nearly tied arrangements is lowest. In 33 of our first 94 watered films with several forms, those within 0.1 eV of each other differed by over 0.5 eV in the vacuum's step, and by up to 1.9 eV, or 30% of an ionisation energy. One-shot gaps are wider than self-consistent ones by 10% in TiO2, 32% in CeO2, and within 5% of them in our other compounds that had both."}, {"for": ["4 × (O replaced by 2 F) on each face"], "about": "Single points, in VASP unless another code is named, on r²SCAN+rVV10 structures that the learned potential PET-MAD searched, at 0 K with static nuclei. One-shot HSE06 is HSE06's energy and levels on r²SCAN+rVV10's orbitals, without self-consistency. The crystals' ionisation energies in HSE06, one-shot or self-consistent, against 9 from photoemission on oxides and GaN: 7% off on average (our mark is 10%), and 3 are too large in size; the changes between them are 71% off (mark 50%), and 24 of 27 go the right way. This missed our marks. A search with twice the effort, from another seed, found a lower form, by over 0.02 J/m², in 3 of 34 films with an ending or moved ions that keep their phase. The largest gain was 0.09 J/m², or 8% of their mean surface energy. The records give the forms so found, but a film with no such start may have missed as much. One-shot gaps are wider than self-consistent ones by 10% in TiO2, 32% in CeO2, and within 5% of them in our other compounds that had both."}], "members": [{"member": "bare", "r²SCAN+rVV10": 4.2, "one-shot HSE06": 5.41, "HSE06": 5.31}, {"member": "4 × (H2O taken up) on each face", "r²SCAN+rVV10": 4.51, "one-shot HSE06": 5.74, "HSE06": 5.64}, {"member": "4 × (O replaced by 2 F) on each face", "note": "It was cut through a plane of cations, which left at least one face grooved or stepped, with its outer plane only partly filled. Its layers here are equal groups of cations in order of their heights as cut, and one may span two planes. It's so thin that our marks say little about its phase. It lies on another cut of the crystal than the one that breaks the fewest bonds, on which it ended higher or left its phase. Like films may lie on either cut, and a difference between them can be mainly due to that. The bare film that its change counts from lies on another cut of the crystal, so that change includes rearranging the film from one cut to the other. Its cut leaves two unlike faces.", "r²SCAN+rVV10": 4.86, "one-shot HSE06": 6.11, "HSE06": 6.01}], "agreement": {"margin": 0.05, "all methods": {"on_each_member's_sign": {"agree": 3, "disagree": 0}, "on_each_pair's_order": {"agree": 3, "disagree": 0}}, "one-shot HSE06 against r²SCAN+rVV10": {"on_each_member's_sign": {"agree": 3, "disagree": 0}, "on_each_pair's_order": {"agree": 3, "disagree": 0}, "mean_difference": 1.23, "mean_absolute_difference_as_percent_of_the_mean_size": 27.2, "mean_absolute_difference_in_changes_between_members_as_percent_of_their_mean_size": 6.1}, "HSE06 against r²SCAN+rVV10": {"on_each_member's_sign": {"agree": 3, "disagree": 0}, "on_each_pair's_order": {"agree": 3, "disagree": 0}, "mean_difference": 1.13, "mean_absolute_difference_as_percent_of_the_mean_size": 25.0, "mean_absolute_difference_in_changes_between_members_as_percent_of_their_mean_size": 6.1}}}, {"quantity": "the crystal's ionisation energy through the film's faces, as their mean, in eV", "methods_and_checks": [{"for": ["bare"], "about": "Single points, in VASP unless another code is named, on r²SCAN+rVV10 structures that the learned potential PET-MAD searched, at 0 K with static nuclei. One-shot HSE06 is HSE06's energy and levels on r²SCAN+rVV10's orbitals, without self-consistency. The crystals' ionisation energies in HSE06, one-shot or self-consistent, against 9 from photoemission on oxides and GaN: 7% off on average (our mark is 10%), and 3 are too large in size; the changes between them are 71% off (mark 50%), and 24 of 27 go the right way. This missed our marks. A search with twice the effort, from another seed, found a lower form, by over 0.02 J/m², in 0 of 40 bare films that keep their phase. The largest gain was 0.00 J/m², or 0% of their mean surface energy. The records give the forms so found, but a film with no such start may have missed as much. One-shot gaps are wider than self-consistent ones by 10% in TiO2, 32% in CeO2, and within 5% of them in our other compounds that had both."}, {"for": ["4 × (H2O taken up) on each face"], "about": "Single points, in VASP unless another code is named, on r²SCAN+rVV10 structures that the learned potential PET-MAD searched, at 0 K with static nuclei. One-shot HSE06 is HSE06's energy and levels on r²SCAN+rVV10's orbitals, without self-consistency. The crystals' ionisation energies in HSE06, one-shot or self-consistent, against 9 from photoemission on oxides and GaN: 7% off on average (our mark is 10%), and 3 are too large in size; the changes between them are 71% off (mark 50%), and 24 of 27 go the right way. This missed our marks. A search with twice the effort, from another seed, found a lower form, by over 0.02 J/m², in 3 of 34 films with an ending or moved ions that keep their phase. The largest gain was 0.09 J/m², or 8% of their mean surface energy. The records give the forms so found, but a film with no such start may have missed as much. With hydrogen on the faces, the levels depend on which of several nearly tied arrangements is lowest. In 33 of our first 94 watered films with several forms, those within 0.1 eV of each other differed by over 0.5 eV in the vacuum's step, and by up to 1.9 eV, or 30% of an ionisation energy. One-shot gaps are wider than self-consistent ones by 10% in TiO2, 32% in CeO2, and within 5% of them in our other compounds that had both."}, {"for": ["4 × (O replaced by 2 F) on each face"], "about": "Single points, in VASP unless another code is named, on r²SCAN+rVV10 structures that the learned potential PET-MAD searched, at 0 K with static nuclei. One-shot HSE06 is HSE06's energy and levels on r²SCAN+rVV10's orbitals, without self-consistency. The crystals' ionisation energies in HSE06, one-shot or self-consistent, against 9 from photoemission on oxides and GaN: 7% off on average (our mark is 10%), and 3 are too large in size; the changes between them are 71% off (mark 50%), and 24 of 27 go the right way. This missed our marks. A search with twice the effort, from another seed, found a lower form, by over 0.02 J/m², in 3 of 34 films with an ending or moved ions that keep their phase. The largest gain was 0.09 J/m², or 8% of their mean surface energy. The records give the forms so found, but a film with no such start may have missed as much. One-shot gaps are wider than self-consistent ones by 10% in TiO2, 32% in CeO2, and within 5% of them in our other compounds that had both."}], "members": [{"member": "bare", "r²SCAN+rVV10": 7.22, "one-shot HSE06": 7.95, "HSE06": 7.91}, {"member": "4 × (H2O taken up) on each face", "r²SCAN+rVV10": 6.37, "one-shot HSE06": 7.1, "HSE06": 7.08}, {"member": "4 × (O replaced by 2 F) on each face", "note": "It was cut through a plane of cations, which left at least one face grooved or stepped, with its outer plane only partly filled. Its layers here are equal groups of cations in order of their heights as cut, and one may span two planes. It's so thin that our marks say little about its phase. It lies on another cut of the crystal than the one that breaks the fewest bonds, on which it ended higher or left its phase. Like films may lie on either cut, and a difference between them can be mainly due to that. The bare film that its change counts from lies on another cut of the crystal, so that change includes rearranging the film from one cut to the other. Its cut leaves two unlike faces.", "r²SCAN+rVV10": 9.0, "one-shot HSE06": 9.73, "HSE06": 9.83}], "agreement": {"margin": 0.05, "all methods": {"on_each_member's_sign": {"agree": 3, "disagree": 0}, "on_each_pair's_order": {"agree": 3, "disagree": 0}}, "one-shot HSE06 against r²SCAN+rVV10": {"on_each_member's_sign": {"agree": 3, "disagree": 0}, "on_each_pair's_order": {"agree": 3, "disagree": 0}, "mean_difference": 0.73, "mean_absolute_difference_as_percent_of_the_mean_size": 9.7, "mean_absolute_difference_in_changes_between_members_as_percent_of_their_mean_size": 0.0}, "HSE06 against r²SCAN+rVV10": {"on_each_member's_sign": {"agree": 3, "disagree": 0}, "on_each_pair's_order": {"agree": 3, "disagree": 0}, "mean_difference": 0.743, "mean_absolute_difference_as_percent_of_the_mean_size": 9.9, "mean_absolute_difference_in_changes_between_members_as_percent_of_their_mean_size": 5.3}}}, {"quantity": "the mean surface stress, in N/m", "methods_and_checks": [{"for": ["bare"], "about": "Single points, in VASP unless another code is named, on r²SCAN+rVV10 structures that the learned potential PET-MAD searched, at 0 K with static nuclei. One-shot HSE06 is HSE06's energy and levels on r²SCAN+rVV10's orbitals, without self-consistency. It hasn't been checked against measurements. A search with twice the effort, from another seed, found a lower form, by over 0.02 J/m², in 0 of 40 bare films that keep their phase. The largest gain was 0.00 J/m², or 0% of their mean surface energy. The records give the forms so found, but a film with no such start may have missed as much."}, {"for": ["4 × (H2O taken up) on each face", "4 × (O replaced by 2 F) on each face"], "about": "Single points, in VASP unless another code is named, on r²SCAN+rVV10 structures that the learned potential PET-MAD searched, at 0 K with static nuclei. One-shot HSE06 is HSE06's energy and levels on r²SCAN+rVV10's orbitals, without self-consistency. It hasn't been checked against measurements. A search with twice the effort, from another seed, found a lower form, by over 0.02 J/m², in 3 of 34 films with an ending or moved ions that keep their phase. The largest gain was 0.09 J/m², or 8% of their mean surface energy. The records give the forms so found, but a film with no such start may have missed as much."}], "members": [{"member": "bare", "r²SCAN+rVV10": 3.21}, {"member": "4 × (H2O taken up) on each face", "r²SCAN+rVV10": 0.32}, {"member": "4 × (O replaced by 2 F) on each face", "note": "It was cut through a plane of cations, which left at least one face grooved or stepped, with its outer plane only partly filled. Its layers here are equal groups of cations in order of their heights as cut, and one may span two planes. It's so thin that our marks say little about its phase. It lies on another cut of the crystal than the one that breaks the fewest bonds, on which it ended higher or left its phase. Like films may lie on either cut, and a difference between them can be mainly due to that. The bare film that its change counts from lies on another cut of the crystal, so that change includes rearranging the film from one cut to the other. Its cut leaves two unlike faces.", "r²SCAN+rVV10": 0.19}]}]}